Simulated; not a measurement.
{"formula": "BaZn4Ga2", "space_group": "Cmmm", "property": "orbital make-up of the electronic states", "method": {"name": "r²SCAN, with Löwdin's projections of the states", "program": "our DFT code", "known_error": "In our tests on 61 crystals, our DFT code and VASP agreed within 0.05 eV on a centre and 1 point on a share nine times in ten, but another choice of orbitals often changes a share by 10 to 60% of itself, and typically moves a centre by 0.1 eV, or by 0.3 for an early metal's d and 0.7 for a metal's p."}, "notes": ["Our DFT code projects the states on free atoms' orbitals, made orthogonal by Löwdin's method, and our own script averages over energy, so counts and shares are approximate.", "A shell's centre is the mean energy of the middle 80% of its filled states, over all its element's atoms, and its marks are the means around their 10% and 90% points. Its count includes its share of the bonds, so a formally empty shell has one too.", "In our tests against measurement (in arXiv:1505.05245 and arXiv:2007.11150), r²SCAN put the d states of Zn and Cd 1.6 to 3.2 eV too high.", "Energies are from the Fermi level, and states are counted down to −17 eV. A shell may have gaps between its marks, so its centre is a mean and needn't be a level. Weight in a distant band can pull a mark far out, and the centre too.", "Densities of states are of both spins, and are converged to about 5%, except beside narrow peaks and in dips. Those at the Fermi level are averaged over about 0.1 eV, so beside a steep edge they take in its tail.", "The rest of the states lies in shells that aren't named, such as most elements' outer s, or in no orbital, as between the atoms. Most metals' empty p shells aren't projected on, so their neighbours' counts and shares take in part of that weight.", "The empty d shell of Ba is projected on for the shares, and not for the counts.", "The d shell of Ba is wide enough to take in part of the neighbours' states, so its weight at the Fermi level can be too high.", "These states are calculated without spin–orbit coupling, which would split Ba 5p."], "values": {"filled_shells": {"Ba 5p": {"electrons_per_atom": 5.9, "centre_eV": -13.41, "lower_mark_eV": -13.6, "upper_mark_eV": -12.1}, "Zn 3d": {"electrons_per_atom": 10.0, "centre_eV": -7.63, "lower_mark_eV": -8.1, "upper_mark_eV": -7.2}, "Ga 4s": {"electrons_per_atom": 1.5, "centre_eV": -6.36, "lower_mark_eV": -9.0, "upper_mark_eV": -2.3}, "Ga 4p": {"electrons_per_atom": 3.2, "centre_eV": -2.69, "lower_mark_eV": -7.7, "upper_mark_eV": -0.5}}, "states_at_the_fermi_level_per_eV_per_atom": 0.3, "mean_states_per_eV_per_atom_in_ranges_from_the_fermi_level": {"−1.5 to 0 eV": 0.38, "−0.3 to 0 eV": 0.31, "0 to 0.3 eV": 0.32, "0 to 1.5 eV": 0.3}, "shares_at_the_fermi_level_percent": {"Ga 4p": 40, "Ba 5d": 23, "Ga 4s": 4, "Zn 3d": 2, "the rest": 31}, "states_at_the_fermi_level_per_eV_per_atom_of_its_element": {"Ba 5d": 0.5, "Zn 3d": 0.008, "Ga 4s": 0.045, "Ga 4p": 0.42}}, "structure": {"cell": {"a": 4.369, "b": 14.429, "c": 4.366}, "sites": [["Ba", "2a", 0, 0, 0], ["Zn", "4i", 0, 0.3052, 0], ["Zn", "4j", 0, 0.1919, 0.5], ["Ga", "4j", 0, 0.4028, 0.5]], "relaxed_in": "r²SCAN", "starting_structure": "a calculated one from the Alexandria database"}, "ground_state": {"method": "r²SCAN", "program": "our DFT code", "energy_above_hull_meV_per_atom": 92, "magnetic_order": "none"}, "notes_on_the_results": {"notes": ["Within 1.5 eV of the Fermi level the density of states, per eV and atom and averaged over about 0.1 eV, is highest (0.46) at −1.00 eV. Within 1.5 eV of the Fermi level it is lowest (0.25) at +1.40 eV."]}, "run_times": {"this_property": ["Our DFT code, r²SCAN single point with density of states, 2 runs (7 atoms, 648 k-points, 3,840-point k-mesh for the density of states): 23 to 24 s each on 16 vCPUs (AMD EPYC).", "Of these, the runs added for the analysis of the shells (methods run: r²SCAN) used 6.4 vCPU-minutes.", "Of these, the runs added for the analysis of the Fermi level (methods run: r²SCAN) used 6.1 vCPU-minutes.", "A calculation may also rest on runs that weren't added for it."]}}